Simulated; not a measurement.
{"formula": "NbO(AsO4)", "space_group": "Pna2_1", "property": "effective masses", "method": {"name": "r²SCAN without spin–orbit coupling or phonons, as the bare bands' conductivity masses, averaged over each edge's carriers at 300 K", "program": "The DFT code and BoltzTraP2 26.3.1", "known_error": "We have no test on bands as narrow as its holes', whose masses depend strongly on the functional, and whose real carriers often hop as small polarons, while in our tests the electrons' masses of 12 semiconductors were 8% off HSE06's."}, "notes": ["A carrier's mass is the harmonic mean over directions.", "The distance to the next band is the least at one k-point, among the states within 0.1 eV of the edge.", "Values are capped at 50 mₑ. A heavier mass is only rough, and the interpolation's noise can make it far too light.", "Coordinates of k are in the reciprocal axes of the conventional cell.", "The remaining notes are on the crystal's structure and ground state.", "In a wide-gap oxide of Ti, V, Nb, Ta, Mo or W, the gap in r²SCAN is typically 0 to 15% below the measured edge of absorption, by our tests."], "values": {"electron_mass_mₑ": 1.2, "electron_masses_by_direction_mₑ": {"along c": 0.39, "along b": 29, "along a": "over 50"}, "electron_density_of_states_mass_mₑ": 5.4, "effective_density_of_conduction_states_at_300_K_per_cm3": 3.2e+20, "conduction_bottom_at": "Γ", "distance_to_the_next_conduction_band_eV": 0.0, "hole_mass_mₑ": 8.2, "hole_masses_by_direction_mₑ": {"along c": 5.5, "along b": 7.1, "along a": 24}, "hole_density_of_states_mass_mₑ": 9.8, "effective_density_of_valence_states_at_300_K_per_cm3": 7.7e+20, "valence_top_at": "near k = (0.5, 0.5, 0.08)", "distance_to_the_next_valence_band_eV": 0.0}, "structure": {"cell": {"a": 11.647, "b": 6.798, "c": 5.426}, "sites": [["Nb", "4a", 0.0591, 0.1593, 0], ["As", "4a", 0.1541, 0.4686, 0.4791], ["O", "4a", 0.0101, 0.0314, 0.2897], ["O", "4a", 0.0853, 0.6842, 0.5049], ["O", "4a", 0.1123, 0.3106, 0.6968], ["O", "4a", 0.1339, 0.3798, 0.1958], ["O", "4a", 0.2049, 0.0129, 0.0116]], "relaxed_in": "r²SCAN", "starting_structure": "a guess, made by putting other elements into another crystal's structure, and relaxing or resizing it with learned potentials"}, "ground_state": {"method": "r²SCAN", "program": "dft", "energy_above_hull_meV_per_atom": 7, "magnetic_order": "none"}, "notes_on_the_results": {"notes": ["Electrons, whose edge lies at Γ: 0.39 mₑ along c, 28.9 along b and 630 along a, with a harmonic mean of 1.15. Their density-of-states mass, with all bands and valleys, is 5.41 mₑ. At the edge's own wavevector, the next band lies 0.01 eV higher. Among the states within 0.1 eV of the edge, that vertical distance falls to zero.", "The remaining notes are on the crystal's structure and ground state.", "The crystal lies 7 meV per atom above another structure of this formula, one from OQMD in space group P4/n."]}, "run_times": {"this_property": ["r²SCAN single point with band energies, 5 runs (28 atoms, 24 k-points): from 14 s (bands at 30 k-points) to 90 s (bands at 320 k-points) on 16 vCPUs (AMD EPYC), summing to 4.7 min.", "r²SCAN single point with band energies (28 atoms, 24 k-points, bands at 1 k-point): 13 s on 4 vCPUs (AMD EPYC).", "BoltzTraP2, band interpolation and Boltzmann transport (28 atoms, 14 bands, 424 irreducible k-points): 5 s on 4 vCPUs (AMD EPYC).", "Together these used 77 vCPU-minutes."]}}